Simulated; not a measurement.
{"formula": "ScMg2Co", "space_group": "P4mm", "property": "magnetic ground state among collinear orders", "method": {"name": "r²SCAN", "program": "dft", "known_error": "On metals of V to Ni other than oxides and halides in our tests, it told rightly whether a magnet has a net moment or is an antiferromagnet in 82 of 96, made strong magnets' net moments 14% too large on average, and gave moments to 13 of 22 that have no magnetic order. Its competing phases and elements may have used any of our builds. Put on one zero, their energies agreed within 0.13 meV per atom in nine of ten, but about one magnetic run in fifty ended in another state."}, "notes": ["The moments are spins alone, and a site's is that within a sphere whose radius is about 0.4 of its atom's shortest bond.", "A label such as Mg1 counts that element's sites, in the structure's order.", "The polarisation is averaged over about 0.1 eV.", "Moments that are too large can reverse the polarisation's sign, as they do in iron.", "r²SCAN puts the magnetic metals Cr, Fe and Co too low in energy beside many of their compounds, so one that has been made can seem unstable, most of all where that element is among its competing phases.", "In our tests r²SCAN made most magnetic metals' net moments too large, a few by over half. A weak moment can be several times too large, and even a large one may not be real."], "caution": "Some of these results are doubtful; see the notes after them.", "structure": {"cell": {"a": 3.164, "c": 7.632}, "sites": [["Sc", "1a", 0, 0, 0], ["Mg", "1a", 0, 0, 0.3884], ["Mg", "1b", 0.5, 0.5, 0.6817], ["Co", "1b", 0.5, 0.5, 0.1855]], "relaxed_in": "r²SCAN", "starting_structure": "a calculated one from the Alexandria database"}, "values": {"magnetic_order": "ferromagnetic", "kind_of_order_is_decided_in_this_method": true, "net_moment_μB_per_formula_unit": 0.57, "magnetisation_T": 0.087, "site_moments_μB": {"Sc": -0.27, "Mg1": -0.05, "Co": 1.32}, "spin_polarisation_at_fermi_level_percent": 13, "list_of_orders": [{"order": "parallel spins", "energy_meV_per_magnetic_atom": 0}, {"order": "spins opposed in none of the Co–Co pairs at 3.16 Å, none at 4.47 Å and all at 7.67 Å", "energy_meV_per_magnetic_atom": 13.6}, {"order": "spins opposed in half of the Co–Co pairs at 3.16 Å, all at 4.47 Å and all at 7.67 Å", "energy_meV_per_magnetic_atom": 41}, {"order": "spins opposed in 1/4 of the Co–Co pairs at 3.16 Å, half at 4.47 Å and none at 7.67 Å", "energy_meV_per_magnetic_atom": 43}, {"order": "spins opposed in all of the Co–Co pairs at 3.16 Å, none at 4.47 Å and all at 7.67 Å", "energy_meV_per_magnetic_atom": 119}]}, "ground_state": {"method": "r²SCAN", "program": "dft", "energy_above_hull_meV_per_atom": 76}, "notes_on_the_results": {"notes": ["By their coarse meshes of k-points, the list's energies can be several meV off.", "The opposed moments on Sc are too small to count in the order's name, and over 0.5 μB they would make it ferrimagnetic.", "This is the lowest state found from nine collinear starts. The list's distances and energies, per Co, are from rougher runs with fewer k-points, on the structure relaxed from parallel spins. With the two compared states relaxed and with the full k-points, the best other state lies 8.7 meV per Co higher. The list leaves out further states, from +60 up."]}}